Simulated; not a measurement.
{"formula": "Co2FeSe4", "space_group": "Cm", "property": "plasma frequency and Fermi velocity", "method": {"name": "r²SCAN", "program": "The DFT code and BoltzTraP2 26.3.1", "known_error": "In our tests on 28 metals, its plasma frequencies missed the measured ones by 13% in the median and were mostly too high, most of all in the magnets Fe and FeSn, at 1.7 and 2.6 times the measured."}, "notes": ["BoltzTraP2 interpolated the bands from 1238 irreducible k-points. The sums over the Fermi surface are at 300 K, without spin–orbit coupling, averaged over magnetic domains. The plasma frequency is Drude's, unscreened. All electrons are taken to have one mean free path λ, which isn't calculated. Correlations that make electrons heavier are left out.", "These are the figures of the magnetic order that is given, and can change much with that order.", "The remaining notes are on the crystal's structure and ground state.", "Without a U, r²SCAN can turn an insulating sulfide or selenide with moments into a metal, as r²SCAN did GaV₄S₈ in our tests, though most such metals had no gap in HSE06 either.", "r²SCAN can give a metal moments that are too large, or that the real one lacks, and can choose the wrong order."], "caution": "The crystal's structure or ground state is in some doubt; see the notes after the results.", "values": {"plasma_frequency_eV": 1.23, "rms_fermi_velocity_1e5_m_per_s": 1.68, "resistivity_times_mean_free_path_1e-16_ohm_m2": 58.2, "lowest_plasma_frequency_eV": 0.78, "highest_plasma_frequency_eV": 1.44, "resistivity_times_mean_free_path_along_best_axis_1e-16_ohm_m2": 44.2, "resistivity_times_mean_free_path_along_worst_axis_1e-16_ohm_m2": 141}, "structure": {"cell": {"a": 12.481, "b": 3.649, "c": 6.19, "beta": 120.09}, "sites": [["Co", "2a", 0, 0, 0], ["Co", "2a", 0.2754, 0, 0.2854], ["Fe", "2a", 0.5104, 0, 0.5561], ["Se", "2a", 0.1367, 0, 0.8392], ["Se", "2a", 0.3765, 0, 0.7452], ["Se", "2a", 0.6213, 0, 0.2934], ["Se", "2a", 0.8922, 0, 0.2405]], "relaxed_in": "r²SCAN", "starting_structure": "a calculated one from the Alexandria database"}, "ground_state": {"method": "r²SCAN", "program": "dft", "energy_above_hull_meV_per_atom": 93, "magnetic_order": "antiferromagnetic"}, "notes_on_the_results": {"notes": ["The plasma frequency is 1.44 eV at 12° from a, 1.37 along b and 0.78 at 12° from the normal to the ab plane, with a root mean square of 1.23. On their own k-mesh, these sums have 0.36 states per eV and atom at the Fermi level.", "The resistivity times λ is 44.2 × 10⁻¹⁶ Ω m² at 13° from a, 45.8 along b and 141 at 13° from the normal to the ab plane, with a harmonic mean of 58.2.", "The remaining notes are on the crystal's structure and ground state.", "Another structure of this formula, one from the Materials Project in space group C2/m, lies 28 meV per atom below the crystal.", "In its magnetic order, a distortion strains the crystal by up to 1.5% and shifts atoms by up to 0.05 Å, which is averaged out in the structure that is given."]}, "run_times": {"this_property": ["r²SCAN single point with band energies, 7 runs (14 atoms, 384 k-points, spin-polarised): from 99 s (bands at 170 k-points) to 4.2 min (bands at 413 k-points) on 16 vCPUs, summing to 21 min.", "BoltzTraP2, band interpolation and Boltzmann transport, 3 runs (14 atoms, 10 bands): from 3 s (170 irreducible k-points) to 8 s (1,238 irreducible k-points) on 4 vCPUs (Intel Xeon), summing to 15 s.", "Together these used 5.7 vCPU-hours."]}}